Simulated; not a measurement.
{"material": "amorphous Mg₀.₆Nb₀.₄O₁.₆ on GaN", "family": "amorphous insulators on GaN and silicon carbide", "design": {"channel": "GaN", "host": "Mg", "guest": "Nb", "share": 0.4, "nitrogen": 0}, "what": "one periodic stack of amorphous Mg₀.₆Nb₀.₄O₁.₆ and GaN(0001), with two interfaces", "formula": "Ga120Mg27Nb18H18N120O81", "method": "Quenched from the melt with the learned potential PET-MAD, and partly relaxed in r²SCAN with the channel's inner planes held. The barriers use this stack's line-up, HSE06 edges for the channel, and dielectric-dependent PBE0 edges for the vibrating glass. The channel is two mirrored halves, whose backs are capped with hydrogen and face each other across a gap.", "check_against_measurements": {"summary": "Barriers for holes were compared with 18 photoemission values from three groups, mostly of simple oxides on GaN. A change of insulator within one group's values was 0.63 eV off, against 1.03 eV for predicting no change, but among the metal oxides alone it was hardly better than predicting no change. Barriers for electrons failed the same check (1.6 eV off, no better than no change), and oxynitrides, the interface's own dipole and the other properties are unchecked.", "properties": {"barrier for holes": {"bar": "missed, with an error in a change of 0.63 eV, where 0.5 was allowed and predicting no change gives 1.03", "least_change_taken_as_resolved": "0.65 eV"}}, "failed": {"barrier for electrons": "an error in a change of 1.63 eV, against a bar of 0.50 and 1.60 for predicting no change"}}, "known_limit": "Against 12 measured cases on GaN and SiC, ten of this method's conduction edges were within about 0.8 eV, as often high as low. MgO's was about 3 eV too low, and that of an oxide of Al and Ti 1.5 eV too high. So a change in the barrier for electrons between insulators was no better than predicting none.", "caveats": ["By our own rule, a cell is partly crystallised if its cations' strongest Bragg peak is over half a perfect crystal's. Glassy ones have 0.15 to 0.4 of it, and some lie between.", "The hybrid's gaps of these glasses can miss those of real films by about 2 eV either way. Silica's is 9.9 eV against a measured 8.9 (Afanas'ev and Stesmans, 2000), and MgO's barriers on GaN are 2.3 eV for holes and 0.1 for electrons, against a measured 1.2 and 2.8 (Supardan and colleagues, 2019)."], "why_null": "On GaN, this method put the conduction edge about 3 eV too low for MgO, and 1.5 eV too high for an oxide of Al and Ti, so it gives no barrier for electrons for insulators like those.", "against_photoemission": "This very pair wasn't compared. In the check's MgO on GaN, the insulator's conduction edge over the channel's valence edge is 2.91 eV below one group's measured value, and the barrier for holes is 1.12 eV above one group's measured value. This design may miss by another amount.", "quench_ps": 13.8, "partly_crystallised": false, "strongest_bragg_peak_of_the_cations": 0.376, "barriers_ev": {"electrons": null, "holes": 1.913}, "r2scan_gap_at_one_k_point_ev": 2.185, "largest_force_left_ev_angstrom": 0.053, "structure_from_learned_potential": {"lattice_angstrom": [[9.567, 5.524, 0.0], [-9.567, 5.524, 0.0], [0.0, 0.0, 46.451]], "sites_fractional": [["Ga", 0.9973, 0.4997, 0.6053], ["Ga", 0.1648, 0.836, 0.604], ["Ga", 0.9993, 0.0009, 0.6037], ["Ga", 0.1662, 0.3358, 0.6029], ["Ga", 0.3335, 0.6678, 0.604], ["Ga", 0.3338, 0.1693, 0.601], ["Ga", 0.5024, 0.5039, 0.6036], ["Ga", 0.6685, 0.8349, 0.6047], ["Ga", 0.4953, 0.0008, 0.6041], ["Ga", 0.6663, 0.3336, 0.6034], ["Ga", 0.8327, 0.6684, 0.6046], ["Ga", 0.8299, 0.1668, 0.6035], ["N", 0.1653, 0.6672, 0.5917], ["N", 0.3302, 0.9991, 0.5891], ["N", 0.1666, 0.1702, 0.5898], ["N", 0.334, 0.5016, 0.5904], ["N", 0.4991, 0.834, 0.5911], ["N", 0.5017, 0.3372, 0.5897], ["N", 0.6677, 0.6695, 0.5898], ["N", 0.8314, 0.0013, 0.5896], ["N", 0.6627, 0.1661, 0.59], ["N", 0.8342, 0.5014, 0.5905], ["N", 0.9995, 0.8337, 0.59], ["N", 0.9983, 0.3353, 0.5903], ["Ga", 0.1662, 0.6666, 0.5487], ["Ga", 0.333, 0.9991, 0.5476], ["Ga", 0.166, 0.1668, 0.5478], ["Ga", 0.3338, 0.5002, 0.5481], ["Ga", 0.5004, 0.8335, 0.5486], ["Ga", 0.5009, 0.3344, 0.5478], ["Ga", 0.6674, 0.6676, 0.5482], ["Ga", 0.8328, 0.9999, 0.5481], ["Ga", 0.6661, 0.1665, 0.5481], ["Ga", 0.8339, 0.5006, 0.5484], ["Ga", 0.9998, 0.8332, 0.5482], ["Ga", 0.9994, 0.3337, 0.5482], ["N", 0.0, 0.5, 0.5343], ["N", 0.1667, 0.8333, 0.5343], ["N", 0.0, 0.0, 0.5343], ["N", 0.1667, 0.3333, 0.5343], ["N", 0.3333, 0.6667, 0.5343], ["N", 0.3333, 0.1667, 0.5343], ["N", 0.5, 0.5, 0.5343], ["N", 0.6667, 0.8333, 0.5343], ["N", 0.5, 0.0, 0.5343], ["N", 0.6667, 0.3333, 0.5343], ["N", 0.8333, 0.6667, 0.5343], ["N", 0.8333, 0.1667, 0.5343], ["Ga", 0.0, 0.5, 0.4922], ["Ga", 0.1667, 0.8333, 0.4922], ["Ga", 0.0, 0.0, 0.4922], ["Ga", 0.1667, 0.3333, 0.4922], ["Ga", 0.3333, 0.6667, 0.4922], ["Ga", 0.3333, 0.1667, 0.4922], ["Ga", 0.5, 0.5, 0.4922], ["Ga", 0.6667, 0.8333, 0.4922], ["Ga", 0.5, 0.0, 0.4922], ["Ga", 0.6667, 0.3333, 0.4922], ["Ga", 0.8333, 0.6667, 0.4922], ["Ga", 0.8333, 0.1667, 0.4922], ["N", 0.1667, 0.6667, 0.4784], ["N", 0.3333, 1.0, 0.4784], ["N", 0.1667, 0.1667, 0.4784], ["N", 0.3333, 0.5, 0.4784], ["N", 0.5, 0.8333, 0.4784], ["N", 0.5, 0.3333, 0.4784], ["N", 0.6667, 0.6667, 0.4784], ["N", 0.8333, 1.0, 0.4784], ["N", 0.6667, 0.1667, 0.4784], ["N", 0.8333, 0.5, 0.4784], ["N", 0.0, 0.8333, 0.4784], ["N", 1.0, 0.3333, 0.4784], ["Ga", 0.1667, 0.6667, 0.4363], ["Ga", 0.3333, 1.0, 0.4363], ["Ga", 0.1667, 0.1667, 0.4363], ["Ga", 0.3333, 0.5, 0.4363], ["Ga", 0.5, 0.8333, 0.4363], ["Ga", 0.5, 0.3333, 0.4363], ["Ga", 0.6667, 0.6667, 0.4363], ["Ga", 0.8333, 1.0, 0.4363], ["Ga", 0.6667, 0.1667, 0.4363], ["Ga", 0.8333, 0.5, 0.4363], ["Ga", 0.0, 0.8333, 0.4363], ["Ga", 1.0, 0.3333, 0.4363], ["N", 0.0, 0.5, 0.4225], ["N", 0.1667, 0.8333, 0.4225], ["N", 0.0, 0.0, 0.4225], ["N", 0.1667, 0.3333, 0.4225], ["N", 0.3333, 0.6667, 0.4225], ["N", 0.3333, 0.1667, 0.4225], ["N", 0.5, 0.5, 0.4225], ["N", 0.6667, 0.8333, 0.4225], ["N", 0.5, 0.0, 0.4225], ["N", 0.6667, 0.3333, 0.4225], ["N", 0.8333, 0.6667, 0.4225], ["N", 0.8333, 0.1667, 0.4225], ["Ga", 0.0, 0.5, 0.3804], ["Ga", 0.1667, 0.8333, 0.3804], ["Ga", 0.0, 0.0, 0.3804], ["Ga", 0.1667, 0.3333, 0.3804], ["Ga", 0.3333, 0.6667, 0.3804], ["Ga", 0.3333, 0.1667, 0.3804], ["Ga", 0.5, 0.5, 0.3804], ["Ga", 0.6667, 0.8333, 0.3804], ["Ga", 0.5, 0.0, 0.3804], ["Ga", 0.6667, 0.3333, 0.3804], ["Ga", 0.8333, 0.6667, 0.3804], ["Ga", 0.8333, 0.1667, 0.3804], ["N", 0.1667, 0.6667, 0.3666], ["N", 0.3333, 1.0, 0.3666], ["N", 0.1667, 0.1667, 0.3666], ["N", 0.3333, 0.5, 0.3666], ["N", 0.5, 0.8333, 0.3666], ["N", 0.5, 0.3333, 0.3666], ["N", 0.6667, 0.6667, 0.3666], ["N", 0.8333, 1.0, 0.3666], ["N", 0.6667, 0.1667, 0.3666], ["N", 0.8333, 0.5, 0.3666], ["N", 0.0, 0.8333, 0.3666], ["N", 1.0, 0.3333, 0.3666], ["H", 0.3333, 1.0, 0.3446], ["H", 0.1667, 0.1667, 0.3446], ["H", 0.3333, 0.5, 0.3446], ["H", 0.5, 0.8333, 0.3446], ["H", 0.6667, 0.6667, 0.3446], ["H", 0.6667, 0.1667, 0.3446], ["H", 0.8333, 0.5, 0.3446], ["H", 0.0, 0.8333, 0.3446], ["H", 1.0, 0.3333, 0.3446], ["Ga", 0.9996, 0.4994, 0.9996], ["Ga", 0.1693, 0.8321, 0.999], ["Ga", 0.9992, 0.9993, 0.0009], ["Ga", 0.1646, 0.3295, 0.9967], ["Ga", 0.3336, 0.6647, 0.9993], ["Ga", 0.3328, 0.1668, 0.0], ["Ga", 0.5009, 0.5021, 0.0016], ["Ga", 0.6667, 0.8341, 0.0001], ["Ga", 0.4971, 0.9999, 0.9989], ["Ga", 0.6673, 0.3362, 0.0013], ["Ga", 0.8341, 0.6674, 0.0014], ["Ga", 0.8307, 0.1689, 0.9992], ["N", 0.1656, 0.6641, 0.0135], ["N", 0.3335, 0.0013, 0.0142], ["N", 0.1654, 0.1657, 0.0136], ["N", 0.3299, 0.4951, 0.0133], ["N", 0.5013, 0.8352, 0.0137], ["N", 0.4993, 0.3339, 0.0142], ["N", 0.6672, 0.6687, 0.0146], ["N", 0.8331, 0.0028, 0.0133], ["N", 0.6653, 0.1675, 0.0136], ["N", 0.8345, 0.5016, 0.0145], ["N", 0.0011, 0.8332, 0.0137], ["N", 0.0005, 0.332, 0.0128], ["Ga", 0.1667, 0.6665, 0.0553], ["Ga", 0.3336, 0.0002, 0.0556], ["Ga", 0.1669, 0.1673, 0.0555], ["Ga", 0.332, 0.499, 0.0553], ["Ga", 0.5001, 0.8338, 0.0554], ["Ga", 0.4996, 0.333, 0.056], ["Ga", 0.6668, 0.6672, 0.0562], ["Ga", 0.8333, 0.0006, 0.0556], ["Ga", 0.6663, 0.1661, 0.0556], ["Ga", 0.834, 0.5002, 0.0561], ["Ga", 0.001, 0.8335, 0.0557], ["Ga", 0.0008, 0.3331, 0.0551], ["N", 0.0, 0.5, 0.0697], ["N", 0.1667, 0.8333, 0.0697], ["N", 0.0, 0.0, 0.0697], ["N", 0.1667, 0.3333, 0.0697], ["N", 0.3333, 0.6667, 0.0697], ["N", 0.3333, 0.1667, 0.0697], ["N", 0.5, 0.5, 0.0697], ["N", 0.6667, 0.8333, 0.0697], ["N", 0.5, 0.0, 0.0697], ["N", 0.6667, 0.3333, 0.0697], ["N", 0.8333, 0.6667, 0.0697], ["N", 0.8333, 0.1667, 0.0697], ["Ga", 0.0, 0.5, 0.1118], ["Ga", 0.1667, 0.8333, 0.1118], ["Ga", 0.0, 0.0, 0.1118], ["Ga", 0.1667, 0.3333, 0.1118], ["Ga", 0.3333, 0.6667, 0.1118], ["Ga", 0.3333, 0.1667, 0.1118], ["Ga", 0.5, 0.5, 0.1118], ["Ga", 0.6667, 0.8333, 0.1118], ["Ga", 0.5, 0.0, 0.1118], ["Ga", 0.6667, 0.3333, 0.1118], ["Ga", 0.8333, 0.6667, 0.1118], ["Ga", 0.8333, 0.1667, 0.1118], ["N", 0.1667, 0.6667, 0.1256], ["N", 0.3333, 1.0, 0.1256], ["N", 0.1667, 0.1667, 0.1256], ["N", 0.3333, 0.5, 0.1256], ["N", 0.5, 0.8333, 0.1256], ["N", 0.5, 0.3333, 0.1256], ["N", 0.6667, 0.6667, 0.1256], ["N", 0.8333, 1.0, 0.1256], ["N", 0.6667, 0.1667, 0.1256], ["N", 0.8333, 0.5, 0.1256], ["N", 0.0, 0.8333, 0.1256], ["N", 1.0, 0.3333, 0.1256], ["Ga", 0.1667, 0.6667, 0.1677], ["Ga", 0.3333, 1.0, 0.1677], ["Ga", 0.1667, 0.1667, 0.1677], ["Ga", 0.3333, 0.5, 0.1677], ["Ga", 0.5, 0.8333, 0.1677], ["Ga", 0.5, 0.3333, 0.1677], ["Ga", 0.6667, 0.6667, 0.1677], ["Ga", 0.8333, 1.0, 0.1677], ["Ga", 0.6667, 0.1667, 0.1677], ["Ga", 0.8333, 0.5, 0.1677], ["Ga", 0.0, 0.8333, 0.1677], ["Ga", 1.0, 0.3333, 0.1677], ["N", 0.0, 0.5, 0.1815], ["N", 0.1667, 0.8333, 0.1815], ["N", 0.0, 0.0, 0.1815], ["N", 0.1667, 0.3333, 0.1815], ["N", 0.3333, 0.6667, 0.1815], ["N", 0.3333, 0.1667, 0.1815], ["N", 0.5, 0.5, 0.1815], ["N", 0.6667, 0.8333, 0.1815], ["N", 0.5, 0.0, 0.1815], ["N", 0.6667, 0.3333, 0.1815], ["N", 0.8333, 0.6667, 0.1815], ["N", 0.8333, 0.1667, 0.1815], ["Ga", 0.0, 0.5, 0.2236], ["Ga", 0.1667, 0.8333, 0.2236], ["Ga", 0.0, 0.0, 0.2236], ["Ga", 0.1667, 0.3333, 0.2236], ["Ga", 0.3333, 0.6667, 0.2236], ["Ga", 0.3333, 0.1667, 0.2236], ["Ga", 0.5, 0.5, 0.2236], ["Ga", 0.6667, 0.8333, 0.2236], ["Ga", 0.5, 0.0, 0.2236], ["Ga", 0.6667, 0.3333, 0.2236], ["Ga", 0.8333, 0.6667, 0.2236], ["Ga", 0.8333, 0.1667, 0.2236], ["N", 0.1667, 0.6667, 0.2374], ["N", 0.3333, 1.0, 0.2374], ["N", 0.1667, 0.1667, 0.2374], ["N", 0.3333, 0.5, 0.2374], ["N", 0.5, 0.8333, 0.2374], ["N", 0.5, 0.3333, 0.2374], ["N", 0.6667, 0.6667, 0.2374], ["N", 0.8333, 1.0, 0.2374], ["N", 0.6667, 0.1667, 0.2374], ["N", 0.8333, 0.5, 0.2374], ["N", 0.0, 0.8333, 0.2374], ["N", 1.0, 0.3333, 0.2374], ["H", 0.3333, 1.0, 0.2594], ["H", 0.1667, 0.1667, 0.2594], ["H", 0.3333, 0.5, 0.2594], ["H", 0.5, 0.8333, 0.2594], ["H", 0.6667, 0.6667, 0.2594], ["H", 0.6667, 0.1667, 0.2594], ["H", 0.8333, 0.5, 0.2594], ["H", 0.0, 0.8333, 0.2594], ["H", 1.0, 0.3333, 0.2594], ["O", 0.1497, 0.346, 0.6436], ["O", 0.5197, 0.5178, 0.6435], ["O", 0.9443, 0.6151, 0.7389], ["O", 0.1239, 0.8072, 0.8525], ["O", 0.6502, 0.2295, 0.853], ["Mg", 0.8231, 0.3243, 0.6685], ["O", 0.1437, 0.6728, 0.6923], ["O", 0.1735, 0.85, 0.6452], ["O", 0.1886, 0.8457, 0.9605], ["O", 0.9376, 0.3046, 0.9072], ["O", 0.7114, 0.1349, 0.6976], ["Mg", 0.304, 0.9981, 0.7729], ["O", 0.9932, 0.0058, 0.642], ["O", 0.8193, 0.1729, 0.9584], ["Mg", 0.0575, 0.9587, 0.7169], ["O", 0.3694, 0.844, 0.7424], ["Nb", 0.3182, 0.0145, 0.6635], ["Mg", 0.9364, 0.447, 0.7559], ["Mg", 0.4895, 0.1681, 0.9399], ["O", 0.4687, 0.658, 0.8556], ["Mg", 0.9906, 0.1639, 0.6595], ["O", 0.6131, 0.4616, 0.7995], ["O", 0.7399, 0.3044, 0.7689], ["O", 0.3518, 0.6723, 0.9612], ["O", 0.2197, 0.0573, 0.6918], ["O", 0.957, 0.9616, 0.8462], ["O", 0.4271, 0.1808, 0.7527], ["O", 0.4347, 0.6432, 0.7947], ["Mg", 0.3449, 0.3517, 0.941], ["Nb", 0.5251, 0.9517, 0.7187], ["O", 0.3501, 0.1599, 0.6403], ["O", 0.6676, 0.8363, 0.6448], ["Nb", 0.1455, 0.8411, 0.8927], ["Mg", 0.6172, 0.32, 0.8872], ["O", 0.5093, 0.3495, 0.9176], ["O", 0.3889, 0.5058, 0.9106], ["Nb", 0.8297, 0.9999, 0.831], ["O", 0.9742, 0.4556, 0.7975], ["O", 0.7991, 0.4977, 0.6898], ["Mg", 0.5359, 0.8403, 0.8757], ["O", 0.8222, 0.169, 0.6432], ["O", 0.9627, 0.0312, 0.7418], ["O", 0.8331, 0.6706, 0.6439], ["Nb", 0.84, 0.8543, 0.9336], ["Nb", 0.4473, 0.4943, 0.874], ["O", 0.9915, 0.842, 0.9132], ["O", 0.1575, 0.8846, 0.7428], ["O", 0.2957, 0.3519, 0.8577], ["O", 0.6381, 0.4551, 0.7399], ["Nb", 0.591, 0.3312, 0.7694], ["Mg", 0.6498, 0.0118, 0.9352], ["Mg", 0.3505, 0.216, 0.7173], ["Mg", 0.1726, 0.9972, 0.945], ["Mg", 0.3358, 0.816, 0.9402], ["O", 0.4959, 0.0077, 0.9594], ["Mg", 0.8914, 0.245, 0.794], ["O", 0.3312, 0.1737, 0.96], ["O", 0.1984, 0.7255, 0.906], ["O", 0.9173, 0.6714, 0.8153], ["Mg", 0.8501, 0.2735, 0.8675], ["O", 0.5278, 0.835, 0.6921], ["O", 0.6549, 0.6313, 0.6925], ["Mg", 0.0457, 0.8804, 0.8233], ["O", 0.6534, 0.1915, 0.9149], ["O", 0.7256, 0.8348, 0.8073], ["O", 0.961, 0.4634, 0.9607], ["Mg", 0.9811, 0.6639, 0.6677], ["O", 0.8446, 0.0024, 0.9158], ["O", 0.6882, 0.8386, 0.96], ["O", 0.4376, 0.0324, 0.698], ["Mg", 0.9851, 0.1869, 0.9369], ["Mg", 0.1422, 0.3396, 0.8358], ["Mg", 0.5141, 0.6732, 0.6678], ["O", 0.6776, 0.3471, 0.6434], ["O", 0.9298, 0.7837, 0.6981], ["Mg", 0.7902, 0.9162, 0.7665], ["O", 0.9387, 0.2194, 0.8374], ["Nb", 0.1082, 0.1534, 0.7735], ["O", 0.9944, 0.9879, 0.9601], ["O", 0.1594, 0.3025, 0.9573], ["O", 0.4809, 0.9971, 0.6439], ["Nb", 0.6701, 0.5151, 0.9369], ["O", 0.4921, 0.3322, 0.6896], ["O", 0.1552, 0.0301, 0.792], ["O", 0.1866, 0.5401, 0.8388], ["O", 0.0021, 0.502, 0.647], ["O", 0.7015, 0.9994, 0.8584], ["O", 0.216, 0.2528, 0.7395], ["Nb", 0.866, 0.1351, 0.7181], ["O", 0.6968, 0.9973, 0.7418], ["Nb", 0.6289, 0.4601, 0.6678], ["O", 0.6685, 0.3511, 0.9613], ["Nb", 0.1547, 0.7161, 0.7313], ["O", 0.4418, 0.8754, 0.841], ["Mg", 0.8438, 0.8447, 0.6633], ["O", 0.5104, 0.8413, 0.9153], ["O", 0.74, 0.7232, 0.7526], ["Mg", 0.6158, 0.6437, 0.79], ["Nb", 0.3467, 0.6903, 0.8214], ["O", 0.3237, 0.6368, 0.6448], ["O", 0.9217, 0.0765, 0.7917], ["O", 0.2199, 0.7341, 0.8033], ["O", 0.9942, 0.3093, 0.6924], ["Mg", 0.739, 0.5033, 0.8342], ["Mg", 0.6533, 0.0004, 0.6604], ["O", 0.812, 0.6599, 0.9614], ["Nb", 0.5674, 0.0696, 0.8291], ["O", 0.1472, 0.5588, 0.7472], ["Mg", 0.4972, 0.6786, 0.9372], ["O", 0.2829, 0.0121, 0.9071], ["O", 0.1641, 0.3085, 0.7954], ["Nb", 0.7858, 0.6396, 0.722], ["O", 0.9616, 0.2747, 0.7492], ["O", 0.2788, 0.506, 0.6971], ["O", 0.6859, 0.6756, 0.9159], ["O", 0.7885, 0.4709, 0.9126], ["O", 0.6034, 0.47, 0.8641], ["O", 0.8999, 0.4755, 0.8527], ["Mg", 0.1614, 0.3989, 0.731], ["O", 0.884, 0.022, 0.6905], ["Nb", 0.1726, 0.5007, 0.6668], ["Nb", 0.0295, 0.5921, 0.8251], ["Nb", 0.8335, 0.3427, 0.9339], ["O", 0.4543, 0.0938, 0.8038], ["O", 0.7017, 0.0845, 0.8048], ["O", 0.5146, 0.5082, 0.9613]]}, "structure_after_r2scan": {"lattice_angstrom": [[9.567, 5.524, 0.0], [-9.567, 5.524, 0.0], [0.0, 0.0, 46.451]], "sites_fractional": [["Ga", 0.9991, 0.4989, 0.6055], ["Ga", 0.1662, 0.8352, 0.6041], ["Ga", 0.0002, 0.9997, 0.6035], ["Ga", 0.1676, 0.3352, 0.6031], ["Ga", 0.3339, 0.6657, 0.6049], ["Ga", 0.3354, 0.1684, 0.6014], ["Ga", 0.5035, 0.5032, 0.6038], ["Ga", 0.6697, 0.834, 0.6051], ["Ga", 0.4965, 0.9993, 0.6038], ["Ga", 0.6677, 0.333, 0.6032], ["Ga", 0.8338, 0.6672, 0.6046], ["Ga", 0.8305, 0.1655, 0.6035], ["N", 0.1671, 0.6667, 0.5918], ["N", 0.3314, 0.9985, 0.5892], ["N", 0.1683, 0.1695, 0.59], ["N", 0.3353, 0.501, 0.5905], ["N", 0.4997, 0.8319, 0.5913], ["N", 0.5029, 0.3368, 0.5898], ["N", 0.6688, 0.6689, 0.59], ["N", 0.8321, 0.0002, 0.5896], ["N", 0.6637, 0.1654, 0.5899], ["N", 0.8357, 0.5007, 0.5905], ["N", 0.0009, 0.8327, 0.59], ["N", 0.9994, 0.3343, 0.5904], ["Ga", 0.1666, 0.6666, 0.5488], ["Ga", 0.333, 0.9991, 0.5477], ["Ga", 0.1663, 0.1669, 0.5479], ["Ga", 0.3339, 0.5003, 0.5482], ["Ga", 0.5004, 0.833, 0.5488], ["Ga", 0.501, 0.3344, 0.5479], ["Ga", 0.6675, 0.6676, 0.5483], ["Ga", 0.8327, 0.9997, 0.5482], ["Ga", 0.6662, 0.1664, 0.5481], ["Ga", 0.8342, 0.5007, 0.5484], ["Ga", 0.0, 0.8331, 0.5482], ["Ga", 0.9995, 0.3336, 0.5483], ["N", 0.0, 0.5, 0.5343], ["N", 0.1667, 0.8333, 0.5343], ["N", 0.0, 0.0, 0.5343], ["N", 0.1667, 0.3333, 0.5343], ["N", 0.3333, 0.6667, 0.5343], ["N", 0.3333, 0.1667, 0.5343], ["N", 0.5, 0.5, 0.5343], ["N", 0.6667, 0.8333, 0.5343], ["N", 0.5, 0.0, 0.5343], ["N", 0.6667, 0.3333, 0.5343], ["N", 0.8333, 0.6667, 0.5343], ["N", 0.8333, 0.1667, 0.5343], ["Ga", 0.0, 0.5, 0.4922], ["Ga", 0.1667, 0.8333, 0.4922], ["Ga", 0.0, 0.0, 0.4922], ["Ga", 0.1667, 0.3333, 0.4922], ["Ga", 0.3333, 0.6667, 0.4922], ["Ga", 0.3333, 0.1667, 0.4922], ["Ga", 0.5, 0.5, 0.4922], ["Ga", 0.6667, 0.8333, 0.4922], ["Ga", 0.5, 0.0, 0.4922], ["Ga", 0.6667, 0.3333, 0.4922], ["Ga", 0.8333, 0.6667, 0.4922], ["Ga", 0.8333, 0.1667, 0.4922], ["N", 0.1667, 0.6667, 0.4784], ["N", 0.3333, 1.0, 0.4784], ["N", 0.1667, 0.1667, 0.4784], ["N", 0.3333, 0.5, 0.4784], ["N", 0.5, 0.8333, 0.4784], ["N", 0.5, 0.3333, 0.4784], ["N", 0.6667, 0.6667, 0.4784], ["N", 0.8333, 1.0, 0.4784], ["N", 0.6667, 0.1667, 0.4784], ["N", 0.8333, 0.5, 0.4784], ["N", 0.0, 0.8333, 0.4784], ["N", 1.0, 0.3333, 0.4784], ["Ga", 0.1667, 0.6667, 0.4363], ["Ga", 0.3333, 1.0, 0.4363], ["Ga", 0.1667, 0.1667, 0.4363], ["Ga", 0.3333, 0.5, 0.4363], ["Ga", 0.5, 0.8333, 0.4363], ["Ga", 0.5, 0.3333, 0.4363], ["Ga", 0.6667, 0.6667, 0.4363], ["Ga", 0.8333, 1.0, 0.4363], ["Ga", 0.6667, 0.1667, 0.4363], ["Ga", 0.8333, 0.5, 0.4363], ["Ga", 0.0, 0.8333, 0.4363], ["Ga", 1.0, 0.3333, 0.4363], ["N", 0.0, 0.5, 0.4225], ["N", 0.1667, 0.8333, 0.4225], ["N", 0.0, 0.0, 0.4225], ["N", 0.1667, 0.3333, 0.4225], ["N", 0.3333, 0.6667, 0.4225], ["N", 0.3333, 0.1667, 0.4225], ["N", 0.5, 0.5, 0.4225], ["N", 0.6667, 0.8333, 0.4225], ["N", 0.5, 0.0, 0.4225], ["N", 0.6667, 0.3333, 0.4225], ["N", 0.8333, 0.6667, 0.4225], ["N", 0.8333, 0.1667, 0.4225], ["Ga", 0.0, 0.5, 0.3804], ["Ga", 0.1667, 0.8333, 0.3804], ["Ga", 0.0, 0.0, 0.3804], ["Ga", 0.1667, 0.3333, 0.3804], ["Ga", 0.3333, 0.6667, 0.3804], ["Ga", 0.3333, 0.1667, 0.3804], ["Ga", 0.5, 0.5, 0.3804], ["Ga", 0.6667, 0.8333, 0.3804], ["Ga", 0.5, 0.0, 0.3804], ["Ga", 0.6667, 0.3333, 0.3804], ["Ga", 0.8333, 0.6667, 0.3804], ["Ga", 0.8333, 0.1667, 0.3804], ["N", 0.1667, 0.6667, 0.3666], ["N", 0.3333, 1.0, 0.3666], ["N", 0.1667, 0.1667, 0.3666], ["N", 0.3333, 0.5, 0.3666], ["N", 0.5, 0.8333, 0.3666], ["N", 0.5, 0.3333, 0.3666], ["N", 0.6667, 0.6667, 0.3666], ["N", 0.8333, 1.0, 0.3666], ["N", 0.6667, 0.1667, 0.3666], ["N", 0.8333, 0.5, 0.3666], ["N", 0.0, 0.8333, 0.3666], ["N", 1.0, 0.3333, 0.3666], ["H", 0.3333, 1.0, 0.3446], ["H", 0.1667, 0.1667, 0.3446], ["H", 0.3333, 0.5, 0.3446], ["H", 0.5, 0.8333, 0.3446], ["H", 0.6667, 0.6667, 0.3446], ["H", 0.6667, 0.1667, 0.3446], ["H", 0.8333, 0.5, 0.3446], ["H", 0.0, 0.8333, 0.3446], ["H", 1.0, 0.3333, 0.3446], ["Ga", 0.9993, 0.4984, 0.0], ["Ga", 0.1693, 0.8313, 0.9991], ["Ga", 0.9991, 0.9984, 0.0007], ["Ga", 0.1644, 0.3286, 0.9971], ["Ga", 0.3335, 0.664, 0.9994], ["Ga", 0.3325, 0.1657, 0.0], ["Ga", 0.5008, 0.5009, 0.0018], ["Ga", 0.6663, 0.833, 0.0003], ["Ga", 0.4969, 0.9986, 0.9991], ["Ga", 0.667, 0.3355, 0.0017], ["Ga", 0.8335, 0.6667, 0.0015], ["Ga", 0.8308, 0.168, 0.9996], ["N", 0.1656, 0.6633, 0.0135], ["N", 0.3335, 0.0006, 0.0142], ["N", 0.1653, 0.1645, 0.0136], ["N", 0.3301, 0.4945, 0.0133], ["N", 0.5014, 0.8345, 0.0138], ["N", 0.499, 0.3328, 0.0143], ["N", 0.6671, 0.6678, 0.0146], ["N", 0.8334, 0.0018, 0.0132], ["N", 0.6654, 0.1671, 0.0136], ["N", 0.8343, 0.5011, 0.0144], ["N", 0.0008, 0.8324, 0.0136], ["N", 0.0005, 0.3313, 0.013], ["Ga", 0.1667, 0.6664, 0.0554], ["Ga", 0.3336, 0.0002, 0.0557], ["Ga", 0.1668, 0.1671, 0.0555], ["Ga", 0.3319, 0.4989, 0.0553], ["Ga", 0.5001, 0.8338, 0.0555], ["Ga", 0.4994, 0.3328, 0.0561], ["Ga", 0.6667, 0.6671, 0.0563], ["Ga", 0.8334, 0.0005, 0.0556], ["Ga", 0.6661, 0.166, 0.0557], ["Ga", 0.8339, 0.5003, 0.0562], ["Ga", 0.0009, 0.8335, 0.0557], ["Ga", 0.0008, 0.333, 0.0552], ["N", 0.0, 0.5, 0.0697], ["N", 0.1667, 0.8333, 0.0697], ["N", 0.0, 0.0, 0.0697], ["N", 0.1667, 0.3333, 0.0697], ["N", 0.3333, 0.6667, 0.0697], ["N", 0.3333, 0.1667, 0.0697], ["N", 0.5, 0.5, 0.0697], ["N", 0.6667, 0.8333, 0.0697], ["N", 0.5, 0.0, 0.0697], ["N", 0.6667, 0.3333, 0.0697], ["N", 0.8333, 0.6667, 0.0697], ["N", 0.8333, 0.1667, 0.0697], ["Ga", 0.0, 0.5, 0.1118], ["Ga", 0.1667, 0.8333, 0.1118], ["Ga", 0.0, 0.0, 0.1118], ["Ga", 0.1667, 0.3333, 0.1118], ["Ga", 0.3333, 0.6667, 0.1118], ["Ga", 0.3333, 0.1667, 0.1118], ["Ga", 0.5, 0.5, 0.1118], ["Ga", 0.6667, 0.8333, 0.1118], ["Ga", 0.5, 0.0, 0.1118], ["Ga", 0.6667, 0.3333, 0.1118], ["Ga", 0.8333, 0.6667, 0.1118], ["Ga", 0.8333, 0.1667, 0.1118], ["N", 0.1667, 0.6667, 0.1256], ["N", 0.3333, 1.0, 0.1256], ["N", 0.1667, 0.1667, 0.1256], ["N", 0.3333, 0.5, 0.1256], ["N", 0.5, 0.8333, 0.1256], ["N", 0.5, 0.3333, 0.1256], ["N", 0.6667, 0.6667, 0.1256], ["N", 0.8333, 1.0, 0.1256], ["N", 0.6667, 0.1667, 0.1256], ["N", 0.8333, 0.5, 0.1256], ["N", 0.0, 0.8333, 0.1256], ["N", 1.0, 0.3333, 0.1256], ["Ga", 0.1667, 0.6667, 0.1677], ["Ga", 0.3333, 1.0, 0.1677], ["Ga", 0.1667, 0.1667, 0.1677], ["Ga", 0.3333, 0.5, 0.1677], ["Ga", 0.5, 0.8333, 0.1677], ["Ga", 0.5, 0.3333, 0.1677], ["Ga", 0.6667, 0.6667, 0.1677], ["Ga", 0.8333, 1.0, 0.1677], ["Ga", 0.6667, 0.1667, 0.1677], ["Ga", 0.8333, 0.5, 0.1677], ["Ga", 0.0, 0.8333, 0.1677], ["Ga", 1.0, 0.3333, 0.1677], ["N", 0.0, 0.5, 0.1815], ["N", 0.1667, 0.8333, 0.1815], ["N", 0.0, 0.0, 0.1815], ["N", 0.1667, 0.3333, 0.1815], ["N", 0.3333, 0.6667, 0.1815], ["N", 0.3333, 0.1667, 0.1815], ["N", 0.5, 0.5, 0.1815], ["N", 0.6667, 0.8333, 0.1815], ["N", 0.5, 0.0, 0.1815], ["N", 0.6667, 0.3333, 0.1815], ["N", 0.8333, 0.6667, 0.1815], ["N", 0.8333, 0.1667, 0.1815], ["Ga", 0.0, 0.5, 0.2236], ["Ga", 0.1667, 0.8333, 0.2236], ["Ga", 0.0, 0.0, 0.2236], ["Ga", 0.1667, 0.3333, 0.2236], ["Ga", 0.3333, 0.6667, 0.2236], ["Ga", 0.3333, 0.1667, 0.2236], ["Ga", 0.5, 0.5, 0.2236], ["Ga", 0.6667, 0.8333, 0.2236], ["Ga", 0.5, 0.0, 0.2236], ["Ga", 0.6667, 0.3333, 0.2236], ["Ga", 0.8333, 0.6667, 0.2236], ["Ga", 0.8333, 0.1667, 0.2236], ["N", 0.1667, 0.6667, 0.2374], ["N", 0.3333, 1.0, 0.2374], ["N", 0.1667, 0.1667, 0.2374], ["N", 0.3333, 0.5, 0.2374], ["N", 0.5, 0.8333, 0.2374], ["N", 0.5, 0.3333, 0.2374], ["N", 0.6667, 0.6667, 0.2374], ["N", 0.8333, 1.0, 0.2374], ["N", 0.6667, 0.1667, 0.2374], ["N", 0.8333, 0.5, 0.2374], ["N", 0.0, 0.8333, 0.2374], ["N", 1.0, 0.3333, 0.2374], ["H", 0.3333, 1.0, 0.2594], ["H", 0.1667, 0.1667, 0.2594], ["H", 0.3333, 0.5, 0.2594], ["H", 0.5, 0.8333, 0.2594], ["H", 0.6667, 0.6667, 0.2594], ["H", 0.6667, 0.1667, 0.2594], ["H", 0.8333, 0.5, 0.2594], ["H", 0.0, 0.8333, 0.2594], ["H", 1.0, 0.3333, 0.2594], ["O", 0.1522, 0.3437, 0.6435], ["O", 0.5244, 0.5178, 0.6436], ["O", 0.9565, 0.6145, 0.7389], ["O", 0.1282, 0.7962, 0.8526], ["O", 0.6643, 0.2206, 0.8542], ["Mg", 0.8279, 0.3229, 0.6684], ["O", 0.1483, 0.6672, 0.6921], ["O", 0.1754, 0.8486, 0.6453], ["O", 0.189, 0.8448, 0.9607], ["O", 0.9401, 0.3021, 0.9077], ["O", 0.7188, 0.1354, 0.6985], ["Mg", 0.3234, 0.9914, 0.7723], ["O", 0.9931, 0.0037, 0.6418], ["O", 0.8192, 0.1707, 0.9588], ["Mg", 0.0652, 0.9602, 0.716], ["O", 0.3849, 0.8576, 0.7447], ["Nb", 0.3239, 0.0123, 0.6633], ["Mg", 0.9537, 0.4492, 0.7563], ["Mg", 0.4925, 0.1682, 0.9406], ["O", 0.4796, 0.6479, 0.8563], ["Mg", 0.9921, 0.1635, 0.6589], ["O", 0.628, 0.458, 0.7994], ["O", 0.758, 0.3014, 0.77], ["O", 0.3526, 0.6716, 0.9614], ["O", 0.2298, 0.0579, 0.6918], ["O", 0.9739, 0.96, 0.8466], ["O", 0.4465, 0.1769, 0.7525], ["O", 0.4489, 0.6387, 0.7952], ["Mg", 0.3431, 0.35, 0.941], ["Nb", 0.537, 0.9575, 0.7198], ["O", 0.3558, 0.1591, 0.6405], ["O", 0.6695, 0.8353, 0.6453], ["Nb", 0.1404, 0.8309, 0.8929], ["Mg", 0.6245, 0.3155, 0.8871], ["O", 0.5091, 0.3509, 0.9156], ["O", 0.3891, 0.5042, 0.911], ["Nb", 0.8466, 0.9989, 0.8315], ["O", 0.9931, 0.453, 0.7976], ["O", 0.8055, 0.4982, 0.6896], ["Mg", 0.5482, 0.8314, 0.8763], ["O", 0.8212, 0.1644, 0.643], ["O", 0.9794, 0.0363, 0.7422], ["O", 0.8348, 0.6683, 0.644], ["Nb", 0.8371, 0.8489, 0.9335], ["Nb", 0.4574, 0.4849, 0.8759], ["O", 0.9847, 0.833, 0.9132], ["O", 0.1677, 0.886, 0.7417], ["O", 0.3068, 0.3432, 0.8592], ["O", 0.6575, 0.4526, 0.7403], ["Nb", 0.6078, 0.3267, 0.7699], ["Mg", 0.6491, 0.0088, 0.9353], ["Mg", 0.3653, 0.2116, 0.7176], ["Mg", 0.1728, 0.9949, 0.9447], ["Mg", 0.3354, 0.8141, 0.9402], ["O", 0.4958, 0.0056, 0.9596], ["Mg", 0.9032, 0.2427, 0.7942], ["O", 0.3322, 0.1724, 0.9597], ["O", 0.1926, 0.7169, 0.9071], ["O", 0.9323, 0.6681, 0.8138], ["Mg", 0.87, 0.2824, 0.8668], ["O", 0.5352, 0.8346, 0.694], ["O", 0.6599, 0.6302, 0.6932], ["Mg", 0.0589, 0.8768, 0.823], ["O", 0.6539, 0.1895, 0.9161], ["O", 0.7463, 0.8345, 0.8071], ["O", 0.9602, 0.4618, 0.9611], ["Mg", 0.9874, 0.6638, 0.6672], ["O", 0.8415, 0.9977, 0.916], ["O", 0.6871, 0.8346, 0.9601], ["O", 0.4447, 0.029, 0.6973], ["Mg", 0.9835, 0.1787, 0.9375], ["Mg", 0.1585, 0.3363, 0.8359], ["Mg", 0.516, 0.6719, 0.6684], ["O", 0.6817, 0.3468, 0.6431], ["O", 0.9379, 0.7827, 0.6978], ["Mg", 0.8067, 0.9192, 0.7668], ["O", 0.9538, 0.2178, 0.8378], ["Nb", 0.1268, 0.1504, 0.774], ["O", 0.9935, 0.9854, 0.9597], ["O", 0.1581, 0.2996, 0.9577], ["O", 0.4831, 0.9933, 0.6436], ["Nb", 0.6703, 0.5113, 0.9372], ["O", 0.5022, 0.334, 0.6899], ["O", 0.1723, 0.0248, 0.7919], ["O", 0.1998, 0.5352, 0.8396], ["O", 0.0052, 0.5013, 0.6468], ["O", 0.7137, 0.9874, 0.8584], ["O", 0.2377, 0.2546, 0.7406], ["Nb", 0.8791, 0.1397, 0.7185], ["O", 0.7141, 0.0035, 0.7422], ["Nb", 0.6353, 0.4608, 0.6674], ["O", 0.6663, 0.35, 0.9614], ["Nb", 0.1609, 0.7167, 0.731], ["O", 0.4544, 0.8691, 0.8418], ["Mg", 0.8477, 0.8428, 0.6635], ["O", 0.5103, 0.8388, 0.9152], ["O", 0.7533, 0.7241, 0.7521], ["Mg", 0.6321, 0.6436, 0.7905], ["Nb", 0.3613, 0.684, 0.8224], ["O", 0.3234, 0.6313, 0.6456], ["O", 0.941, 0.0795, 0.7921], ["O", 0.235, 0.7311, 0.8045], ["O", 0.9935, 0.3124, 0.6903], ["Mg", 0.7541, 0.5046, 0.8343], ["Mg", 0.6531, 0.9986, 0.661], ["O", 0.8112, 0.6585, 0.9612], ["Nb", 0.582, 0.063, 0.8298], ["O", 0.1677, 0.5696, 0.7485], ["Mg", 0.4954, 0.6756, 0.9372], ["O", 0.2766, 0.0029, 0.9068], ["O", 0.1862, 0.3079, 0.7955], ["Nb", 0.7931, 0.6371, 0.7217], ["O", 0.984, 0.2821, 0.7483], ["O", 0.2793, 0.4989, 0.6982], ["O", 0.6828, 0.6708, 0.9155], ["O", 0.7902, 0.4677, 0.913], ["O", 0.6156, 0.4658, 0.8638], ["O", 0.9125, 0.4747, 0.8522], ["Mg", 0.1944, 0.4112, 0.7363], ["O", 0.9004, 0.0277, 0.6913], ["Nb", 0.1713, 0.4939, 0.6682], ["Nb", 0.046, 0.5924, 0.8248], ["Nb", 0.8361, 0.3399, 0.9342], ["O", 0.4736, 0.0924, 0.8042], ["O", 0.7171, 0.0786, 0.8055], ["O", 0.5149, 0.503, 0.9614]]}, "definitions": "The barrier for holes is the channel's valence edge less the insulator's, and that for electrons is the insulator's conduction edge less the channel's. By our own rule, the glass's valence edge passes over one filled level for every 20 anions, which in oxides usually puts it 0.2 to 0.7 eV under the highest, and with nitrogen can put it further. Its conduction edge passes over up to as many empty levels that are spread over fewer than ten atoms.", "run_times": ["r²SCAN and HSE06 on the channel's crystal (4 atoms): 11 s on 16 vCPUs (Intel Xeon).", "melt, quench and vibrations of the glass with PET-MAD, 6 runs (117 atoms): 2,154 to 2,867 s each on 4 vCPUs (AMD EPYC).", "r²SCAN relaxation of the glass in the DFT code, 6 runs (117 atoms): 114 to 798 s each on 16 vCPUs (AMD EPYC, Intel Xeon).", "levels of the glass in the DFT code, once with HSE06 and twice with dielectric-dependent PBE0, 6 runs (117 atoms): 265 to 1,353 s each on 16 vCPUs (AMD EPYC, Intel Xeon).", "melt and quench of the insulator on the channel with PET-MAD, 10 runs (294 atoms): 858 to 2,534 s each on 16 vCPUs (AMD EPYC, Intel Xeon).", "r²SCAN relaxation of the stack in the DFT code, 10 runs (384 atoms): 367 to 1,174 s each on 16 vCPUs (AMD EPYC, Intel Xeon)."]}